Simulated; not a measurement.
{"formula": "Ca3B2N4", "space_group": "Immm", "property": "effective masses", "method": {"name": "r²SCAN without spin–orbit coupling or phonons, as the bare bands' conductivity masses, averaged over each edge's carriers at 300 K", "program": "The DFT code and BoltzTraP2 26.3.1", "known_error": "In our tests against HSE06 with spin–orbit coupling, r²SCAN's mean masses were 8% off for the electrons of 12 semiconductors and 13% off for the holes of nine, which were mostly too light."}, "notes": ["A carrier's mass is the harmonic mean over directions.", "The distance to the next band is the least at one k-point, among the states within 0.1 eV of the edge.", "Coordinates of k are in the reciprocal axes of the conventional cell.", "The remaining notes are on the crystal's structure and ground state.", "The gap in r²SCAN is typically 20 to 30% too narrow, by our tests."], "caution": "The crystal's structure or ground state is in some doubt; see the notes after the results.", "values": {"electron_mass_mₑ": 0.85, "electron_masses_by_direction_mₑ": {"along a": 0.59, "along b": 0.84, "along c": 1.5}, "electron_density_of_states_mass_mₑ": 0.96, "effective_density_of_conduction_states_at_300_K_per_cm3": 2.4e+19, "conduction_bottom_at": "zone-boundary point k = (0, 0, 1)", "distance_to_the_next_conduction_band_eV": 1.83, "hole_mass_mₑ": 1.1, "hole_masses_by_direction_mₑ": {"along b": 0.52, "along c": 2.1, "along a": 2.9}, "hole_density_of_states_mass_mₑ": 2.2, "effective_density_of_valence_states_at_300_K_per_cm3": 8e+19, "valence_top_at": "near k = (0.22, 0, 1)", "distance_to_the_next_valence_band_eV": 0.79}, "structure": {"cell": {"a": 3.538, "b": 6.401, "c": 10.804}, "sites": [["Ca", "2a", 0, 0, 0], ["Ca", "4j", 0.5, 0, 0.2951], ["B", "4h", 0, 0.2163, 0.5], ["N", "8l", 0, 0.2481, 0.378]], "relaxed_in": "r²SCAN", "starting_structure": "a calculated one from the Open Quantum Materials Database"}, "ground_state": {"method": "r²SCAN", "program": "dft", "energy_above_hull_meV_per_atom": 93, "magnetic_order": "none"}, "notes_on_the_results": {"notes": ["The remaining notes are on the crystal's structure and ground state.", "The crystal lies 93 meV per atom above another structure of this formula, one from the Materials Project in space group Cmce."]}, "run_times": {"this_property": ["r²SCAN single point with band energies, 2 runs (9 atoms, 96 k-points): 9 s (bands at 1 k-point) and 13 s (bands at 93 k-points) on 4 vCPUs (Intel Xeon).", "r²SCAN single point with band energies, 4 runs (9 atoms, 96 k-points): from 4 s (bands at 241 k-points) to 7 s (bands at 320 k-points) on 16 vCPUs (Intel Xeon), summing to 24 s.", "BoltzTraP2, band interpolation and Boltzmann transport (9 atoms, 3 bands, 577 irreducible k-points): 5 s on 4 vCPUs (AMD EPYC).", "Together these used 8.2 vCPU-minutes."]}}